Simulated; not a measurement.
{"material": "amorphous HfAl₂O₅", "defect": "Mg in place of Hf", "method": "These results are calculated by density functional theory, in the hybrid HSE06 unless a key names another functional. The film is modelled by 6 periodic cells, with no surface, which were chosen from 8 for a low energy and a wide gap. First the learned potential PET-MAD-S 1.6 quenched them from the melt at about 70 K/ps, with springs to keep hot anions from pairing. r²SCAN then aged each by keeping whichever of over 100 local disturbances lowered it, and r²SCAN+rVV10 relaxed it to zero stress. Plain r²SCAN then relaxed its atoms once more. Each site is a random Hf atom of a cell. The film only relaxes about the defect, and isn't melted or annealed with it, so an impurity that was there during growth may be bonded otherwise. Our plane-wave PAW DFT code relaxed each charge at fixed volume and spin, first in r²SCAN (500 eV) from distorted starts and from the neighbouring charges' structures, and then in HSE06 (450 eV) from the best of those, at the k-point (¼, ¼, ¼), with Γ too for the band edges. Spin–orbit coupling and zero-point motion are left out. Charged cells have Kumagai and Oba's correction, and vertical levels that of Gake et al., both in our own code, with the film's dielectric constants from perturbation theory in r²SCAN, at Γ in one to three of its cells.", "known_error": "In our tests, mostly on vacancies, H and main-group guests in oxides and nitrides, a site's thermodynamic level in HSE06 moved by 0.05 eV in VASP at the same structures (root mean square), by 0.2 in a cell four times as large, and by 0.2 with 60% more starts, which moved a mean of six sites by 0.1. Most hardly moved, and a few by 1 eV or more. Those starts moved HSE06's vertical levels by 0.4 eV, and formation energies in both HSE06 and r²SCAN by 0.2, apart from two sites in Si₃N₄. Where we compared them, HSE06's gaps of such cells lay from about 1.5 eV under measured ones (SiO₂ and AlN) to about 1 over (Nb₂O₅), so whether a level near an edge is in a real film's gap isn't settled.", "check_against_measurements": "In HSE06, eleven vertical levels in amorphous oxides were 0.9 eV from measured absorption, photoemission and detrapping energies (root mean square), which misses our bar of 0.6, though an absorption also has the attraction that these leave out. The error in a change was 1.2 eV, against 2.1 for predicting none. HSE06's thermodynamic levels in two silicate glasses failed against redox potentials in melts: under 80% of pairs were in order, and changes were worse than predicting none. A melt compensates each charge and these cells don't, and the errors follow the defect's charge, by about 1 eV for each unit.", "definitions": "A level is the Fermi level at which two relaxed charges are equal in energy, whatever barrier lies between them. A vertical level keeps the atoms of its first charge, and has no attraction between electron and hole. Each method's edges are its own highest filled and lowest empty levels of the same cell with nothing added. They can be tail states, and they and the film's own traps can lie on the miscoordinated atoms that a fast quench leaves. U is the level at which a charge gains an electron less that at which it loses one. It is given only at sites where every carrier is on or beside the defect, and the spin on the Mg changes in both steps with no bond between anions made or broken, so its mean needn't be the difference of the mean levels. A carrier counts as spread if under about half of it lies in a sphere of 15 atoms' volume. So small a cell can't hold a shallow, hydrogen-like state. A state with no unpaired electron is spin-restricted. Each method has its own state of each charge, which is the lowest that it found, except that one with a spread carrier has to be 0.7 eV lower to count, and one with a carrier trapped elsewhere 0.5 eV. Charges that weren't tried can be lower, as the film itself can trap further carriers. A bond is any contact within 0.45 Å of the covalent radii's sum that no third atom bridges at over 80°. Formation energies have the Fermi level at the method's own valence edge, and exchange atoms with hcp Mg and hcp Hf. They leave out what the glass itself gained, where undoing the defect shows a gain. If the Mg held all the change, its formal valence would be the charge plus 4. An atom's spin or share is that in its Voronoi cell.", "charges_tried": ["0", "−1", "−2"], "site": "6 of 6", "place_angstrom": [5.97, 4.76, 0.58], "bonds_of_the_Hf_that_was_there_in_r2scan": "O at 1.97, O at 2.02, O at 2.09, O at 2.16, O at 2.16, O at 2.41 Å", "the_host_cells_atoms_by_number_of_bonds_in_r2scan": {"Al": {"4": 12, "5": 16}, "Hf": {"5": 1, "6": 6, "7": 6, "8": 1}, "O": {"2": 1, "3": 59, "4": 10}}, "structure_before_relaxing_made_from_the_r2scan_host": {"lattice_angstrom": [[10.791, 0.1, -0.042], [0.098, 10.955, 0.252], [-0.041, 0.252, 10.757]], "positions_angstrom": {"Al1": [6.26, 1.24, 0.0], "Al2": [2.2, 8.17, 2.0], "Al3": [8.25, 2.68, 8.55], "Al4": [1.73, 4.39, 8.65], "Al5": [5.03, 7.85, 1.93], "Al6": [6.22, 3.87, 6.17], "Al7": [8.32, 8.06, 10.44], "Al8": [5.21, 2.36, 2.54], "Al9": [2.79, 6.66, 9.93], "Al10": [5.79, 10.55, 2.61], "Al11": [7.37, 8.32, 4.0], "Al12": [9.44, 3.88, 0.47], "Al13": [7.8, 1.38, 5.52], "Al14": [8.97, 5.98, 2.09], "Al15": [10.79, 7.15, 8.44], "Al16": [3.87, 10.4, 11.01], "Al17": [1.21, 5.73, 1.28], "Al18": [8.58, 11.52, 2.58], "Al19": [5.78, 8.23, 9.68], "Al20": [8.44, 5.61, 4.8], "Al21": [10.71, 4.69, 6.47], "Al22": [3.26, 4.06, 3.18], "Al23": [4.01, 8.1, 4.74], "Al24": [6.09, 8.08, 6.47], "Al25": [4.8, 5.66, 8.22], "Al26": [1.66, 9.48, 9.8], "Al27": [0.92, 7.46, 5.62], "Al28": [5.47, 5.59, 3.84], "Hf29": [10.23, 8.89, 2.64], "Hf30": [9.37, 9.44, 5.95], "Hf31": [7.17, 10.64, 8.34], "Hf32": [10.33, 0.57, 7.71], "Hf33": [10.05, 2.88, 3.55], "Hf34": [2.32, 0.38, 2.7], "Hf35": [3.43, 1.25, 8.37], "Hf36": [2.83, 5.14, 5.9], "Hf37": [10.67, 1.09, 0.13], "Hf38": [4.91, 0.54, 5.57], "Hf39": [1.71, 1.91, 5.59], "Hf40": [2.41, 3.09, 0.57], "Hf41": [7.77, 5.65, 8.47], "O42": [0.86, 5.72, 5.5], "O43": [2.72, 6.77, 0.94], "O44": [7.21, 1.45, 9.35], "O45": [5.57, 7.2, 4.8], "O46": [9.09, 5.53, 6.43], "O47": [10.81, 8.14, 6.98], "O48": [5.6, 0.9, 3.52], "O49": [2.68, 7.49, 5.71], "O50": [5.9, 4.79, 9.34], "O51": [7.29, 10.73, 6.12], "O52": [8.58, 4.13, 9.64], "O53": [1.34, 9.62, 2.91], "O54": [8.56, 1.6, 7.09], "O55": [5.67, 6.25, 2.12], "O56": [6.11, 2.66, 1.03], "O57": [10.48, 11.08, 5.95], "O58": [9.45, 4.78, 3.56], "O59": [13.15, 9.38, 0.61], "O60": [-0.23, 8.3, 4.61], "O61": [5.24, 0.49, 7.6], "O62": [3.12, 10.33, 9.27], "O63": [6.23, 6.52, 7.42], "O64": [3.43, 2.3, 2.33], "O65": [1.74, 5.21, 10.32], "O66": [4.63, 0.95, 10.21], "O67": [6.18, 8.89, 2.85], "O68": [10.48, 3.11, 5.49], "O69": [4.88, 9.38, 5.66], "O70": [2.99, 0.43, 4.6], "O71": [7.94, 4.74, 1.31], "O72": [0.72, 7.22, 2.28], "O73": [6.04, 8.93, 8.05], "O74": [3.65, 8.19, 3.02], "O75": [0.9, 1.64, 3.52], "O76": [6.84, 4.92, 4.86], "O77": [8.54, 1.55, 3.9], "O78": [2.66, 2.94, 9.29], "O79": [6.27, 2.23, 5.59], "O80": [9.27, 2.2, 1.54], "O81": [0.21, 5.32, 8.19], "O82": [8.55, 9.76, 3.69], "O83": [9.18, 7.19, 9.13], "O84": [7.08, 11.22, 1.61], "O85": [5.12, 3.91, 3.25], "O86": [10.29, 5.37, 1.04], "O87": [3.62, 1.88, 6.47], "O88": [7.38, 3.86, 7.48], "O89": [9.89, 10.69, 1.68], "O90": [5.02, 8.71, 0.38], "O91": [1.57, 3.71, 6.96], "O92": [3.66, 5.63, 4.08], "O93": [1.4, 7.78, 9.37], "O94": [8.26, 6.88, 3.54], "O95": [2.59, 3.49, 4.71], "O96": [9.1, 9.95, 7.92], "O97": [0.3, 10.55, 9.79], "O98": [7.71, 8.2, 5.74], "O99": [4.42, 7.06, 9.39], "O100": [9.05, 7.74, 1.29], "O101": [0.27, 3.23, 10.95], "O102": [1.8, 1.01, 0.75], "O103": [1.81, 4.34, 2.19], "O104": [6.94, 6.92, 10.24], "O105": [2.96, 5.63, 8.12], "O106": [7.37, 9.47, 10.03], "O107": [9.83, 1.94, 9.12], "O108": [1.49, 0.99, 7.46], "O109": [4.17, 10.64, 2.01], "O110": [4.07, 4.28, 0.65], "O111": [4.7, 4.6, 6.67], "Mg112": [5.97, 4.76, 0.58]}}, "gap_in_hse06_ev": 5.51, "gap_in_r2scan_ev": 4.44, "levels": [{"charges": "0/−1", "above_valence_edge_in_hse06_ev": 2.4, "below_conduction_edge_in_hse06_ev": 3.11, "above_valence_edge_in_r2scan_ev": 1.41, "notes_on_hse06": ["Here the spin changes on the atoms beside the Mg, and hardly on the Mg itself."]}, {"charges": "−1/−2", "above_valence_edge_in_hse06_ev": 1.8, "below_conduction_edge_in_hse06_ev": 3.71, "above_valence_edge_in_r2scan_ev": 1.03, "notes_on_hse06": ["Here the spin changes on the atoms beside the Mg, and hardly on the Mg itself."]}, {"charges": "0/−2", "above_valence_edge_in_hse06_ev": 2.1, "below_conduction_edge_in_hse06_ev": 3.41, "above_valence_edge_in_r2scan_ev": 1.22}], "vertical_levels": [{"from_charge": "−1", "to_charge": "−2", "above_valence_edge_in_hse06_ev": 3.68, "below_conduction_edge_in_hse06_ev": 1.83}, {"from_charge": "−2", "to_charge": "−1", "above_valence_edge_in_hse06_ev": 0.33, "below_conduction_edge_in_hse06_ev": 5.18}], "states_in_hse06": [{"charge": "0", "unpaired_electrons": 0, "carriers": "on or beside the defect", "lowest_of_the_charges_tried_at_fermi_levels": "below 2.10 eV", "formation_energy_in_r2scan_ev": 5.96, "bonds_of_the_added_Mg": "O at 1.95, O at 2.10, O at 2.12, O at 2.12, O at 2.19, O at 2.48 Å", "new_bonds_between_anions": ["O50–O110 at 1.48 Å"], "other_minima": [{"uncorrected_energy_over_this_in_hse06_ev": 0.69, "unpaired_electrons": 0}, {"uncorrected_energy_over_this_in_hse06_ev": 1.09, "unpaired_electrons": 2}], "unpaired_electrons_tried_in_either_method": [0, 2], "starts": {"HSE06": 3, "r²SCAN": 25}, "largest_force_ev_per_angstrom": 0.02, "relaxed_positions_of_atoms_that_moved_over_0.15_angstrom": {"Al9": [2.95, 6.53, 9.97], "Hf41": [7.99, 5.73, 8.37], "O50": [5.16, 4.54, 9.58], "O54": [8.62, 1.77, 7.09], "O88": [7.15, 3.92, 7.7], "O99": [4.43, 7.15, 9.2], "O103": [2.02, 4.41, 2.07], "O104": [7.01, 6.83, 10.05], "O110": [4.22, 4.66, -0.13], "Mg112": [6.15, 4.78, 0.74]}}, {"charge": "−1", "unpaired_electrons": 1, "carriers": "on or beside the defect", "formation_energy_in_r2scan_ev": 7.37, "correction_included_in_hse06_ev": 0.42, "bonds_of_the_added_Mg": "O at 1.98, O at 2.04, O at 2.09, O at 2.10, O at 2.14 Å", "atoms_with_most_spin": [{"atom": "O110", "spin": 0.86, "from_the_added_atom_angstrom": 2.1, "bonds": "Mg at 2.14, Hf at 2.18, Al at 2.19 Å"}], "other_minima": [{"uncorrected_energy_over_this_in_hse06_ev": 0.62, "unpaired_electrons": 1}], "unpaired_electrons_tried_in_either_method": [1], "starts": {"HSE06": 3, "r²SCAN": 11}, "largest_force_ev_per_angstrom": 0.016, "relaxed_positions_of_atoms_that_moved_over_0.15_angstrom": {"Hf40": [2.28, 3.02, 0.6], "Hf41": [7.6, 5.68, 8.71], "O46": [9.18, 5.51, 6.3], "O50": [5.84, 4.93, 9.45], "O56": [5.89, 2.68, 1.04], "O85": [5.08, 3.83, 3.41], "O99": [4.31, 7.16, 9.32], "O104": [6.93, 7.13, 10.2], "O106": [7.56, 9.72, 10.07], "O110": [3.97, 4.32, 1.05], "Mg112": [6.04, 4.75, 0.73]}}, {"charge": "−2", "unpaired_electrons": 0, "lowest_of_the_charges_tried_at_fermi_levels": "above 2.10 eV", "formation_energy_in_r2scan_ev": 8.4, "correction_included_in_hse06_ev": 0.98, "bonds_of_the_added_Mg": "O at 2.02, O at 2.03, O at 2.04, O at 2.07, O at 2.18 Å", "unpaired_electrons_tried_in_either_method": [0], "starts": {"HSE06": 2, "r²SCAN": 9}, "largest_force_ev_per_angstrom": 0.024, "relaxed_positions_of_atoms_that_moved_over_0.15_angstrom": {"Al7": [8.3, 8.29, 10.39], "Al9": [2.61, 6.64, 9.99], "Al11": [7.29, 8.24, 4.1], "Al13": [7.92, 1.49, 5.44], "Al14": [8.81, 6.03, 1.85], "Al17": [1.1, 5.67, 1.43], "Al18": [8.58, 11.81, 2.48], "Al19": [5.52, 8.2, 9.64], "Al20": [8.45, 5.51, 4.59], "Hf33": [10.33, 3.03, 3.33], "Hf41": [7.46, 5.61, 9.15], "O43": [2.55, 6.69, 1.0], "O44": [7.1, 1.63, 9.25], "O46": [9.22, 5.39, 6.08], "O50": [5.63, 4.92, 9.62], "O51": [7.35, 10.87, 6.13], "O52": [8.8, 4.1, 9.5], "O54": [8.76, 1.86, 6.97], "O56": [5.94, 2.64, 1.06], "O58": [9.22, 4.7, 3.21], "O63": [6.13, 6.6, 7.65], "O68": [10.67, 3.19, 5.24], "O71": [7.86, 4.94, 0.75], "O73": [6.07, 9.03, 8.18], "O75": [0.94, 1.49, 3.5], "O77": [8.67, 1.67, 3.82], "O80": [9.25, 2.31, 1.42], "O82": [8.55, 9.62, 3.84], "O85": [5.09, 3.83, 3.4], "O88": [7.27, 4.04, 7.66], "O99": [4.16, 7.15, 9.37], "O103": [1.43, 4.14, 2.36], "O104": [6.84, 7.29, 10.28], "O106": [7.69, 9.87, 10.09], "O107": [9.7, 1.77, 9.17], "O110": [3.74, 4.32, 1.24], "Mg112": [5.71, 4.66, 0.88]}}]}